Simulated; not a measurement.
{"formula": "La2TeS2", "space_group": "P-3m1", "property": "band gap under pressure", "method": {"name": "r²SCAN+rVV10, from cells of slightly less and more volume with the shape and atoms relaxed, at 0 K", "program": "dft", "known_error": "In our tests of r²SCAN on nine mostly stiff crystals without moments, the gap's dE/d ln V was on average 1.0 eV from the measured one and its dE/dP 7 meV per GPa, though a soft crystal's error per GPa can be many times that."}, "notes": ["The slopes leave out spin–orbit coupling, which can change them.", "The remaining notes are on the crystal's structure and ground state.", "The gap in r²SCAN+rVV10 is typically 20 to 30% too narrow, by our tests."], "caution": "Some of these results are doubtful; see the notes after them.", "values": {"gap_slope_with_pressure_meV_per_GPa": -1.7, "gap_slope_with_log_volume_eV": 0.1, "least_direct_gap_slope_with_log_volume_eV": 0.24, "hydrostatic_bulk_modulus_GPa": 58.7}, "structure": {"cell": {"a": 4.72, "c": 7.802}, "sites": [["La", "2d", "1/3", "2/3", 0.2658], ["Te", "1a", 0, 0, 0], ["S", "2d", "1/3", "2/3", 0.6365]], "relaxed_in": "r²SCAN+rVV10", "starting_structure": "a guess, made by putting other elements into another crystal's structure, and relaxing or resizing it with learned potentials"}, "ground_state": {"method": "r²SCAN+rVV10", "program": "dft", "energy_above_hull_meV_per_atom": 0, "band_gap_eV": 2.12, "band_gap_with_spin_orbit_eV": 2.04, "magnetic_order": "none"}, "notes_on_the_results": {"notes": ["With 2% less and more volume (steps of 0.02 in ln V), and the shape and atoms relaxed, the pressure changes by +1.22 and −1.13 GPa, which is a bulk modulus of 58.7 GPa. Each 1% of volume changes a by 0.28% and c by 0.44%.", "The r²SCAN+rVV10 gap changes by −3 meV when squeezed and by +1 meV when stretched, so dE/d ln V is 0.10 eV and dE/dP is −1.7 meV per GPa. The two sides differ, so that slope is rough.", "The least direct gap changes by −6 meV when squeezed and by +3 meV when stretched, so its dE/d ln V is 0.24 eV and its dE/dP is −4.2 meV per GPa. The two sides differ, so that slope is rough.", "A slope of under 1 eV in the volume is within the method's error, so even its sign is unsure."]}, "run_times": {"this_property": ["r²SCAN+rVV10 relaxation in a fixed cell, 5 runs (5 atoms, 288 k-points): from 10 s (2 steps) to 18 s (4 steps) on 4 vCPUs (AMD EPYC), summing to 63 s.", "r²SCAN+rVV10 single point with band energies, 3 runs (5 atoms, 75 k-points, bands at 25 k-points): 5 to 6 s each on 4 vCPUs (AMD EPYC), summing to 17 s.", "Together these used 5.3 vCPU-minutes."]}}